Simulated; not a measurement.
{"formula": "CdSb4Se7", "space_group": "P-3m1", "property": "electric field gradients and quadrupole couplings", "method": {"name": "r²SCAN+rVV10", "program": "dft", "known_error": "In our tests on 74 crystals, 83 quadrupole couplings of various elements lay typically 10% from the measured ones, and within 25% four times in five, though small ones can be far off."}, "notes": ["The gradients are for atoms at rest. Vzz is the tensor's principal value of largest size. A coupling is the size of eQVzz/h, for the isotope's tabulated quadrupole moment Q (Stone, IAEA, INDC(NDS)-0833, 2021). A site's number counts its element's sites in the structure's order.", "Spin–orbit coupling is left out, which can move the gradients at and beside Sb. In our tests it moved some heavy elements' by next to nothing, and Bi's in Bi₂Se₃ by over half.", "The remaining notes are on the crystal's structure and ground state.", "The ground state's two gaps alone don't show whether spin–orbit coupling has inverted the bands."], "caution": "The crystal's structure or ground state is in some doubt; see the notes after the results.", "structure": {"cell": {"a": 4.044, "c": 22.407}, "sites": [["Cd", "1a", 0, 0, 0], ["Sb", "2d", "1/3", "2/3", 0.155], ["Sb", "2d", "1/3", "2/3", 0.4165], ["Se", "1b", 0, 0, 0.5], ["Se", "2c", 0, 0, 0.2225], ["Se", "2d", "1/3", "2/3", 0.6521], ["Se", "2d", "1/3", "2/3", 0.9298]], "relaxed_in": "r²SCAN+rVV10", "starting_structure": "a calculated one, made by putting other elements into a structure from the Materials Project or the Crystallography Open Database and relaxing it with the learned potential PET-OMat"}, "values": {"sites": {"Cd": {"Vzz_1e21_V_per_m2": 0.104, "asymmetry": 0.0}, "Sb1": {"Vzz_1e21_V_per_m2": -1.21, "asymmetry": 0.0, "Vzz_axis": "along c", "isotope": "121Sb", "quadrupole_coupling_size_MHz": 15.8, "highest_NQR_line_MHz": 4.75}, "Sb2": {"Vzz_1e21_V_per_m2": -0.99, "asymmetry": 0.0, "Vzz_axis": "along c", "isotope": "121Sb", "quadrupole_coupling_size_MHz": 13.1, "highest_NQR_line_MHz": 3.92}, "Se1": {"Vzz_1e21_V_per_m2": 9.1, "asymmetry": 0.0}, "Se2": {"Vzz_1e21_V_per_m2": -4.6, "asymmetry": 0.0}, "Se3": {"Vzz_1e21_V_per_m2": -3.85, "asymmetry": 0.0}, "Se4": {"Vzz_1e21_V_per_m2": 4.24, "asymmetry": 0.0}}}, "ground_state": {"method": "r²SCAN+rVV10", "program": "dft", "energy_above_hull_meV_per_atom": 20, "magnetic_order": "none"}, "notes_on_the_results": {"notes": ["By Löwdin's projections, Sb1's p orbital along the axis of Vzz holds 0.82 electrons, and the two across it 0.81 each on average; Sb2's p orbital along the axis of Vzz holds 0.83 electrons, and the two across it 0.82 each on average. These counts move charge from anions to cations, so they compare only between sites with like neighbours, and to about 0.03 electron. In our tests an imbalance of under 0.2 electron followed the gradient poorly.", "The remaining notes are on the crystal's structure and ground state.", "In r²SCAN+rVV10, a gap as narrow as this crystal's is often half the real one, or less."]}, "run_times": {"this_property": ["r²SCAN+rVV10 single point with electric field gradients (12 atoms, 162 k-points): 31 s on 4 vCPUs (Intel Xeon).", "r²SCAN+rVV10 single point (12 atoms, 162 k-points): 62 s on 4 vCPUs (Intel Xeon).", "Together these used 6.2 vCPU-minutes."]}}